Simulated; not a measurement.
{"formula": "IrTe8I5", "space_group": "P-1", "property": "band gap", "method": {"name": "HSE06, without phonons or spin–orbit coupling, but for the values that name the coupling", "program": "dft", "known_error": "In our tests on nine compounds of Pd, Pt or Ir without moments, none an oxide, fluoride or chloride, HSE06 missed the measured gap by 0.3 eV on average, either way."}, "notes": ["In our tests on eight semiconductors of Ru or Ir, HSE06's gaps were 0.3 eV wider than measured on average, and r²SCAN's were the nearer in six.", "HSE06's band edges were sought on its k-mesh, at points where the ground state's bands lie at or near their edges, and where its own levels pointed to a narrower gap. So a place that symmetry doesn't fix is usually taken from those bands, and is only rough.", "The change that spin–orbit coupling makes to the gap is from HSE06 made self-consistent with it.", "HSE06's band edges weren't searched for again with the coupling, so its gap with that may really be narrower.", "Coordinates of k are in the reciprocal axes of the conventional cell."], "caution": "The crystal's structure or ground state is in some doubt; see the notes after the results.", "values": {"band_gap_eV": 1.36, "gap_type": "indirect, but nearly direct", "valence_top_at": "near k = (−0.14, 0.17, 0.37)", "conduction_bottom_at": "zone-boundary point k = (0.5, 0, −0.5)", "least_direct_gap_eV": 1.39, "least_direct_gap_at": "zone-boundary point k = (0.5, 0, −0.5)", "band_gap_with_spin_orbit_eV": 1.14, "gap_type_with_spin_orbit": "indirect", "least_direct_gap_with_spin_orbit_eV": 1.2}, "structure": {"cell": {"a": 9.714, "b": 10.201, "c": 11.39, "alpha": 102.44, "beta": 113.06, "gamma": 92.18}, "sites": [["Ir", "2i", 0.1955, 0.1294, 0.1093], ["Te", "2i", 0.0494, 0.8532, 0.2745], ["Te", "2i", 0.069, 0.9373, 0.879], ["Te", "2i", 0.0772, 0.3186, 0.9839], ["Te", "2i", 0.2167, 0.7228, 0.007], ["Te", "2i", 0.303, 0.3136, 0.3405], ["Te", "2i", 0.31, 0.9375, 0.2351], ["Te", "2i", 0.3903, 0.0259, 0.8199], ["Te", "2i", 0.454, 0.1813, 0.0807], ["I", "2i", 0.0289, 0.4442, 0.3082], ["I", "2i", 0.2102, 0.1312, 0.4966], ["I", "2i", 0.3091, 0.3687, 0.8653], ["I", "2i", 0.379, 0.7721, 0.5699], ["I", "2i", 0.4231, 0.5285, 0.2655]], "relaxed_in": "r²SCAN+rVV10", "starting_structure": "a calculated one from the Materials Project"}, "ground_state": {"method": "r²SCAN+rVV10", "program": "dft", "energy_above_hull_meV_per_atom": 5, "band_gap_eV": 1.04, "band_gap_with_spin_orbit_eV": 0.87, "magnetic_order": "none"}, "notes_on_the_results": {"notes": ["At their nearest, the two edges' k-points lie 0.26 Å⁻¹ apart.", "The remaining notes are on the crystal's structure and ground state.", "The ground state's band edges weren't searched for again with spin–orbit coupling, so its gap with that may be too wide."]}, "run_times": {"this_property": ["HSE06 single point with band energies, 2 runs (28 atoms, 8 k-points): 69 s (bands at 1 k-point) and 1.9 min (bands at 6 k-points) on 32 vCPUs (Intel Xeon).", "HSE06+SOC single point with band energies (28 atoms, 8 k-points, bands at 1 k-point): 10 min on 32 vCPUs (Intel Xeon).", "Together these used 7.1 vCPU-hours."]}}